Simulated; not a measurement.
{"formula": "BaFe(PO4)F2", "space_group": "P2_1/c", "property": "band gap and magnetic moments under pressure", "method": {"name": "r²SCAN+U (U = 2.5 eV on Fe), from cells of slightly less and more volume with the shape and atoms relaxed, at 0 K", "program": "dft", "known_error": "In our tests of r²SCAN on nine mostly stiff crystals without moments, the gap's dE/d ln V was on average 1.0 eV from the measured one and its dE/dP 7 meV per GPa, though a soft crystal's error per GPa can be many times that, and those tests say nothing of a magnet's slopes."}, "notes": ["The remaining notes are on the crystal's structure and ground state.", "In our tests on oxides, the gap in r²SCAN with a U missed measured ones by 0.5 eV on average, and was about as often too wide as too narrow.", "r²SCAN+U can choose the wrong magnetic order, or give one to a crystal that really has none."], "caution": "Some of these results are doubtful; see the notes after them.", "structure": {"cell": {"a": 5.243, "b": 12.789, "c": 7.951, "beta": 117.95}, "sites": [["Ba", "4e", 0.1438, 0.2026, 0.687], ["Fe", "2a", 0, 0, 0], ["Fe", "2d", 0.5, 0, 0.5], ["P", "4e", 0.3714, 0.6129, 0.3051], ["O", "4e", 0.227, 0.5965, 0.4331], ["O", "4e", 0.2764, 0.7176, 0.204], ["O", "4e", 0.2947, 0.1155, 0.0602], ["O", "4e", 0.3033, 0.5225, 0.1607], ["F", "4e", 0.1759, 0.5543, 0.7653], ["F", "4e", 0.3381, 0.1389, 0.4482]], "relaxed_in": "r²SCAN+U (U = 2.5 eV on Fe)", "starting_structure": "a calculated one from the Materials Project"}, "values": {"gap_slope_with_pressure_meV_per_GPa": null, "gap_slope_with_log_volume_eV": null, "least_direct_gap_slope_with_log_volume_eV": null, "log_moment_slope_with_log_volume": 0.03, "hydrostatic_bulk_modulus_GPa": 83.4}, "ground_state": {"method": "r²SCAN+U", "program": "dft", "energy_above_hull_meV_per_atom": 0, "band_gap_eV": 2.54, "magnetic_order": "antiferromagnetic"}, "notes_on_the_results": {"notes": ["With 2% less and more volume (steps of 0.02 in ln V), and the shape and atoms relaxed, in the same magnetic order, the pressure changes by +1.76 and −1.58 GPa, which is a bulk modulus of 83.4 GPa. Each 1% of volume changes a by 0.20%, b by 0.52% and c by 0.18%, and the angles too.", "The r²SCAN+U gap changes by +7 meV when squeezed and by −17 meV when stretched. Those make no single slope. The squeezed side alone gives a dE/d ln V of −0.35 eV and the stretched side −0.87, and neither counts as a result.", "The least direct gap changes by +7 meV when squeezed and by −17 meV when stretched. Those make no single slope. The squeezed side alone gives a dE/d ln V of −0.35 eV and the stretched side −0.87, and neither counts as a result.", "The integral of the spin density's size, which is 0.54 μB per atom, changes by −0.06% when squeezed and by +0.06% when stretched, so d ln m/d ln V is 0.03."]}, "run_times": {"this_property": ["r²SCAN+U relaxation in a fixed cell, 7 runs (72 atoms, 48 k-points, spin-polarised): from 2.5 min (2 steps) to 5.0 min (6 steps) on 16 vCPUs (AMD EPYC), summing to 26 min.", "r²SCAN+U single point with band energies, 3 runs (72 atoms, 48 k-points, bands at 23 k-points, spin-polarised): 2.6 to 3.0 min each on 16 vCPUs (AMD EPYC), summing to 8.5 min.", "Together these used 9.2 vCPU-hours."]}}